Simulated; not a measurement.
{"formula": "InSnF3", "space_group": "Cm", "property": "one free layer's structure and bands, and the energy to peel it off the crystal", "method": {"name": "r²SCAN+rVV10, with HSE06 for the gap that is marked so", "program": "dft", "known_error": "In our tests its exfoliation energies lay within the wide scatter of measurements for three crystals and 35% under the one measurement for a fourth, the gaps of 11 monolayers were on average a fifth narrower than tunnelling spectra give on a substrate (which itself narrows them), and the ionisation energies of three dichalcogenides were within 0.15 eV of the usual values on a substrate, so that with the narrow gaps their affinities came out 0.4 to 0.6 eV too large, while wide-gap BN's ionisation energy was 1.5 eV too small. Those tests were all without HSE06."}, "notes": ["A layer's two faces differ, and the crystal's layers all point one way, so the free layer's energy includes that of the field across it, which the crystal lacks.", "Here k is in the reciprocal vectors of the layer's cell.", "The layer is polar, so its ionisation energies and affinities are for its lower face and then its upper one, by the heights in its structure.", "The layer's other figures leave out spin–orbit coupling.", "The layer was relaxed with about 14 Å of vacuum between its images, keeping its symmetry, and wasn't tested for distortions or unstable vibrations. Its cell is converged to about 0.3% by its stress, with any steps made between relaxations in fixed cells.", "The space group and the ground state are the bulk crystal's, as are the sizes of the errors in the later notes, though their warnings about the method hold for the layer too.", "The remaining notes are on the crystal's structure and ground state.", "The gap of a halide in r²SCAN+rVV10 is typically 25 to 35% too narrow, by our tests."], "caution": "Some of these results are doubtful; see the notes after them.", "structure": {"free_layer": {"layer_group_in_its_standard_setting": "cm11", "cell": {"a": 4.163, "b": 4.82, "gamma": 115.59}, "columns": ["element", "x", "y", "height_Å"], "atoms": [["In", 0.0332, 0.0664, -1.404], ["Sn", 0.7176, 0.4352, 1.404], ["F", 0.6357, 0.2713, -0.549], ["F", 0.2496, 0.4991, 0.644], ["F", 0.9423, 0.8846, 0.743]], "relaxed_in": "r²SCAN+rVV10"}, "bulk_crystal": {"cell": {"a": 8.89, "b": 4.154, "c": 6.189, "beta": 122.66}, "sites": [["In", "2a", 0, 0, 0], ["Sn", "2a", 0.4859, 0, 0.4767], ["F", "2a", 0.0701, 0, 0.64], ["F", "2a", 0.5484, 0, 0.8588], ["F", "2a", 0.7519, 0, 0.5947]], "relaxed_in": "r²SCAN+rVV10", "starting_structure": "a calculated one, made by putting other elements into a structure from the Materials Project or the Crystallography Open Database and relaxing it with the learned potential PET-OMat"}}, "values": {"exfoliation_energy_meV_per_Å2": 15.7, "exfoliation_energy_meV_per_atom": 58, "layer_band_gap_eV": 3.37, "layer_gap_is_direct": false, "layer_least_direct_gap_eV": 3.88, "layer_valence_top_at": "a point near k = (0.55, −0.25)", "layer_conduction_bottom_at": "k = (0, 0.5)", "layer_band_gap_hse06_eV": 3.87, "layer_band_gap_with_spin_orbit_eV": 3.35, "layer_ionisation_energy_eV": [5.95, 5.53], "layer_electron_affinity_eV": [2.59, 2.16], "layer_step_in_vacuum_level_eV": 0.42, "layer_magnetic_order": "none", "layer_thickness_between_outermost_nuclei_Å": 2.81, "layer_strain_when_freed_percent": {"least": -2.2, "greatest": 0.2}, "layer_spacing_in_the_crystal_Å": 5.21, "shortest_contact_between_layers_Å": 3.66}, "ground_state": {"method": "r²SCAN+rVV10", "program": "dft", "energy_above_hull_meV_per_atom": 97, "magnetic_order": "none"}, "notes_on_the_results": {"notes": ["Where the edges lie is less sure than the gap, since other valleys may come close.", "In HSE06, by the DFT code, at the same positions and without spin–orbit coupling or a dipole correction, the layer's gap is 3.87 eV, indirect by 0.51 eV. The crystal's gap in HSE06 is 2.47 eV.", "In the DFT code's r²SCAN+rVV10, with no dipole correction, the layer's gap is 3.35 eV with spin–orbit coupling and 3.37 eV without.", "The shortest contact between the crystal's layers is In–F, which may be partly a chemical bond, unlike those in the van der Waals crystals of our tests.", "The remaining notes are on the crystal's structure and ground state.", "The crystal's relaxation began in space group P1 with 5 atoms in the primitive cell, and ended within 0.03 Å of the higher symmetry of space group Cm."]}, "run_times": {"this_property": ["r²SCAN+rVV10 single point, 8 runs (5 atoms): from 6 s to 16 s (both of those: 6×6×6 k-mesh) on 4 vCPUs, summing to 89 s.", "r²SCAN+rVV10 single point (5 atoms, 6×6×6 k-mesh): 4 s on 16 vCPUs (AMD EPYC).", "r²SCAN+rVV10 single point (5 atoms, 6×6×6 k-mesh): 3 s on one H100 GPU.", "r²SCAN+rVV10 relaxation in a fixed cell, 5 runs (5 atoms, 36 k-points, cell with vacuum): from 5 s (4 steps) to 11 s (5 steps) on 4 vCPUs, summing to 40 s.", "r²SCAN+rVV10 single point with band energies, 4 runs (5 atoms, 36 k-points, cell with vacuum): from 19 s (bands at 50 k-points) to 22 s (bands at 60 k-points) on 4 vCPUs (AMD EPYC), summing to 81 s.", "HSE06 single point with band energies, 3 runs (5 atoms): from 16 s (25 k-points, bands at 1 k-point, cell with vacuum) to 18 s (25 k-points, bands at 4 k-points, cell with vacuum) on 16 vCPUs (AMD EPYC), summing to 50 s.", "r²SCAN+rVV10+SOC single point with band energies (5 atoms, 24 k-points, bands at 12 k-points, cell with vacuum): 8 s on 16 vCPUs (AMD EPYC).", "Together these used 31 vCPU-minutes and 3 s of an H100."]}}